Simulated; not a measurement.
{"formula": "Rb6AlP3", "space_group": "P2_1/m", "property": "electric field gradients and quadrupole couplings", "method": {"name": "r²SCAN+rVV10", "program": "dft", "known_error": "In our tests on 74 crystals, 83 quadrupole couplings of various elements lay typically 10% from the measured ones, and within 25% four times in five, though small ones can be far off."}, "notes": ["The gradients are for atoms at rest. Vzz is the tensor's principal value of largest size. A coupling is the size of eQVzz/h, for the isotope's tabulated quadrupole moment Q (Stone, IAEA, INDC(NDS)-0833, 2021). A site's number counts its element's sites in the structure's order."], "caution": "The crystal's structure or ground state is in some doubt; see the notes after the results.", "values": {"sites": {"Rb1": {"Vzz_1e21_V_per_m2": 2.48, "asymmetry": 0.44, "isotope": "87Rb", "quadrupole_coupling_size_MHz": 8.0, "highest_NQR_line_MHz": 4.13}, "Rb2": {"Vzz_1e21_V_per_m2": 1.07, "asymmetry": 0.7, "isotope": "87Rb", "quadrupole_coupling_size_MHz": 3.45, "highest_NQR_line_MHz": 1.86}, "Rb3": {"Vzz_1e21_V_per_m2": 2.36, "asymmetry": 0.13, "isotope": "87Rb", "quadrupole_coupling_size_MHz": 7.6, "highest_NQR_line_MHz": 3.81}, "Rb4": {"Vzz_1e21_V_per_m2": 6.98, "asymmetry": 0.69, "isotope": "87Rb", "quadrupole_coupling_size_MHz": 22.5, "highest_NQR_line_MHz": 12.1}, "Rb5": {"Vzz_1e21_V_per_m2": -4.19, "asymmetry": 0.16, "isotope": "87Rb", "quadrupole_coupling_size_MHz": 13.5, "highest_NQR_line_MHz": 6.78}, "Rb6": {"Vzz_1e21_V_per_m2": 7.47, "asymmetry": 0.14, "isotope": "87Rb", "quadrupole_coupling_size_MHz": 24.1, "highest_NQR_line_MHz": 12.1}, "Al": {"Vzz_1e21_V_per_m2": 5.27, "asymmetry": 0.16, "Vzz_axis": "along b", "isotope": "27Al", "quadrupole_coupling_size_MHz": 18.7, "highest_NQR_line_MHz": 5.57}, "P1": {"Vzz_1e21_V_per_m2": -3.74, "asymmetry": 0.06}, "P2": {"Vzz_1e21_V_per_m2": -2.71, "asymmetry": 0.37}, "P3": {"Vzz_1e21_V_per_m2": -3.79, "asymmetry": 0.27}}}, "structure": {"cell": {"a": 9.739, "b": 5.848, "c": 11.35, "beta": 100.82}, "sites": [["Rb", "2e", 0.039, 0.25, 0.0732], ["Rb", "2e", 0.0551, 0.25, 0.4564], ["Rb", "2e", 0.3666, 0.25, 0.9809], ["Rb", "2e", 0.3878, 0.25, 0.3274], ["Rb", "2e", 0.403, 0.25, 0.6333], ["Rb", "2e", 0.7553, 0.25, 0.2211], ["Al", "2e", 0.825, 0.25, 0.721], ["P", "2e", 0.0673, 0.25, 0.7699], ["P", "2e", 0.687, 0.25, 0.8729], ["P", "2e", 0.7139, 0.25, 0.5203]], "relaxed_in": "r²SCAN+rVV10", "starting_structure": "a guess, made by putting other elements into another crystal's structure, and relaxing or resizing it with learned potentials"}, "ground_state": {"method": "r²SCAN+rVV10", "program": "dft", "energy_above_hull_meV_per_atom": 0, "magnetic_order": "none"}, "notes_on_the_results": {"notes": ["By Löwdin's projections, Al's p orbital along the axis of Vzz holds 0.65 electrons, and the two across it 0.70 each on average. These counts move charge from anions to cations, so they compare only between sites with like neighbours, and to about 0.03 electron. In our tests an imbalance of under 0.2 electron followed the gradient poorly.", "The remaining notes are on the crystal's structure and ground state.", "At its size, the gap in r²SCAN+rVV10 is typically 20 to 40% too narrow, by our tests, and can be under half the real one."]}, "run_times": {"this_property": ["r²SCAN+rVV10 single point with electric field gradients (20 atoms, 72 k-points): 18 s on 16 vCPUs (Intel Xeon).", "r²SCAN+rVV10 single point (20 atoms, 72 k-points): 15 s on 16 vCPUs (Intel Xeon).", "Together these used 8.8 vCPU-minutes."]}}